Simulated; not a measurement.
{"formula": "DyNiP", "space_group": "P6_3/mmc", "property": "surface energy and work function", "of": {"face": "(1 0 -1 4)", "termination": "NiP, with 2 Dy at 0.42 Å beneath it as cut"}, "method": {"name": "r²SCAN on a slab", "program": "our DFT code", "known_error": "In our r²SCAN tests, work functions were 0.2 eV too low on average and up to 0.7 (37 faces of 16 crystals), and five elements' mean surface energies within 21% of measurement; compounds' are untested."}, "notes": ["The slab has no spin, so any moment that Ni would take up at the face is left out.", "The surface stress is rough: in our test on one face of a metal, it went from 0.8 to 1.9 N/m with the mesh and the thickness.", "The cut breaks 15.2 Dy–Ni (2.92 to 2.99 Å), 15.2 Dy–P (2.93 to 2.97 Å) and 5.1 Ni–P (2.24 Å) bonds per nm², for the two new faces together.", "The slab is bare and stoichiometric. A learned potential (PET-OMat) chose its cut and starting positions, from which r²SCAN relaxed it. A reconstruction may have been missed, and no other thickness was tried.", "The remaining notes are on the crystal's structure and ground state.", "Dy is calculated as trivalent, with its 4f electrons held in the core, so their moment and levels are left out. Its PAW file is pslibrary's, regenerated with an added f projector that was set by agreement with VASP."], "values": {"surface_energy_J_per_m2": 1.46, "work_function_eV": 3.6, "tensile_surface_stress_averaged_over_directions_N_per_m": 0.6, "outer_atoms_move_out_from_slab_middle_A": {"Ni": -0.19, "P": -0.14}}, "structure": {"cell": {"a": 3.872, "c": 15.427}, "sites": [["Dy", "2a", 0, 0, 0], ["Dy", "2b", 0, 0, 0.25], ["Ni", "4f", "1/3", "2/3", 0.1284], ["P", "4f", "1/3", "2/3", 0.623]], "relaxed_in": "r²SCAN", "starting_structure": "a calculated one from the Materials Project", "slab": {"atoms": 60, "thickness_A": 12.7, "surface_cell": {"a": 3.87, "b": 20.44, "gamma": 90.0}}}, "ground_state": {"method": "r²SCAN", "program": "our DFT code", "energy_above_hull_meV_per_atom": 0, "magnetic_order_without_4f_moments": "none"}, "run_times": {"this_property": ["The learned potential PET-OMat, first guess at the structure, which DFT may not use (12 atoms): 7 s on 4 vCPUs (AMD EPYC).", "The learned potential PET-OMat, screening and relaxations of candidate slabs, 3 runs (at most 112 atoms): from 20 s (1 face) to 3.3 min (14 faces) on 16 vCPUs, summing to 4.3 min.", "Our DFT code, r²SCAN relaxation in a fixed cell, 6 runs (cell with vacuum): from 14 s (12 atoms, 100 k-points, 5 steps) to 2.0 min (60 atoms, 20 k-points, 5 steps) on 16 vCPUs (AMD EPYC), summing to 7.0 min.", "Our DFT code, r²SCAN single point, 8 runs: from 41 s (12 atoms, 1,120 k-points) to 2.4 min (48 atoms, 56 k-points, cell with vacuum) on 16 vCPUs (AMD EPYC), summing to 11 min.", "Our DFT code, r²SCAN single point, 2 runs (12 atoms): 21 s (980 k-points) and 30 s (196 k-points, cell with vacuum) on 4 vCPUs (AMD EPYC).", "Together these used 6.1 vCPU-hours.", "These runs were for 6 cuts of its faces together."]}}